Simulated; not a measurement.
{"layers_of": "Cp", "formula": "C5H5", "series": "Only the coverage changes.", "abbreviations": {"Cp": "cyclopentadienyl, C5H5"}, "face": "NiSi(010)", "about": "Part of a network of reactions for the thermal atomic layer deposition of NiSi on itself. The slab was cut from the crystal at rev-vdW-DF2's lattice (a = 5.156, b = 3.364, c = 5.600 Å), and is 6.7 Å thick, with its lowest 40% of atoms held and Ni and Si outermost. In rev-vdW-DF2 its surface energy is 16% above that of the lowest face that was tried, (111), at chemical potentials midway between those of the film's equilibria with its two neighbouring solids. In rev-vdW-DF2's tests of this slab with Cl, CO and an adatom, a finer k-mesh than the energies' moved an energy of adsorption by up to 0.01 eV (0.9%), a wider cell (where the site was the same) by 0.05 eV (3.9%), and more held layers by 0.03 eV (2.3%), where the percentages are of those energies' mean size. Large adsorbates in the wide cell also shift the top atoms sideways, by up to 0.5 Å, which those tests don't cover. ", "method": "Plane-wave PAW DFT in our DFT code. rev-vdW-DF2 made the structures and vibrations, from starts that learned potentials proposed, and r²SCAN+rVV10, optB88-vdW and RPBE are single points on those structures. optB88-vdW is close kin to rev-vdW-DF2, so their agreement shows little. RPBE has no dispersion, so it binds large fragments too weakly, to the slab and to each other. A star marks what is adsorbed. Energies are electronic, with no zero-point energy unless they say so. PET-MAD ran with D3 dispersion. The slab is Ni40Si40, with its lowest 32 atoms held, in a cell of 1.16 nm² by 25 Å, with a dipole correction. Its k-mesh is 2×2 shifted for structures and 3×3 shifted for energies, which are extrapolated from a Gaussian smearing of 0.2 eV. Each energy had a search for lower electronic states. rev-vdW-DF2's also tested for a magnet, and the other methods have spin only where it found one. Each layer is the lowest that was found with every copy whole and touching the slab, and with no atom of the slab over about 1.8 Å from its site. It has to repeat with the cell, so an order that doesn't fit is missed. Copies may not come within bonding distance, of about 1.25 single bonds, except by metal, Si or B atoms, or as bare P. Nothing here tests a layer against breaking up, or against a compound of the film. The cell holds only a few copies, and some counts can't pack evenly in it. So where the binding jumps, and by how much, depends on the cell as well as on the ligand. ", "known_errors": ["Against 9 binding energies of H, O and small molecules on Ru, Rh and Ir, derived from measurements, the mean absolute error was 0.33 eV (29% of the mean size) in rev-vdW-DF2, 0.49 (43%) in r²SCAN+rVV10, 0.33 (29%) in optB88-vdW and 0.29 (25%) in RPBE. In rev-vdW-DF2, all of them were too strong. RPBE's error is mostly that of NH₃ and two alkanes, which it binds too weakly or not at all. In rev-vdW-DF2, 7 differences between them of over 0.2 eV (0.61 on average) were 25% off, and 100% had the right sign. So rev-vdW-DF2 missed our pass mark (0.2 eV and 25%, with differences under 50% off and 85% right in sign). Trends between faces are barely tested. No measured case had a halogen, a precursor or a large ligand, or was on Mo or a compound.", "Against the 7 densest layers seen in vacuum on Ru and Rh, the mean absolute error was 0.10 of a layer (17% of the mean size) in rev-vdW-DF2, 0.14 (23%) in r²SCAN+rVV10, 0.10 (17%) in optB88-vdW and 0.08 (14%) in RPBE. Ours end where one more molecule binds by under 30 kT, partly at assumed temperatures, and Cl's and Br's were 56% and 31% too dense in rev-vdW-DF2, though slow sticking may limit the measured ones. Against 2 measured falls of binding with coverage on Ru, the mean absolute error was 0.18 eV (41% of the mean size) in rev-vdW-DF2, 0.15 (34%) in r²SCAN+rVV10, 0.18 (40%) in optB88-vdW and 0.07 (16%) in RPBE. So rev-vdW-DF2 met our pass mark (20% in the layers, and 0.2 eV and 50% in the falls). No measured case was of a large ligand, or on Mo or a compound.", "For 42 random fragments and faces, a search twice as long from another seed differed by 0.010 eV a copy on average over 216 counts (4% of their mean change with coverage), and 0.24 at worst, where no atom of the slab had moved by over 0.8 Å. Where one had, it was 0.037 eV a copy on average over 69 counts (11% of their mean change with coverage), and 0.23 at worst.", "In 54 random cases with no spin in the narrower cells, VASP's r²SCAN+rVV10 gave the changes in a copy's mean energy with coverage within 0.011 eV of this program's on average (2.4% of their mean size), and 0.05 eV at worst."], "search": "At each count the learned potential PET-MAD began 64 to 96 relaxations, of ordered and random arrangements and of changes to the lowest. Another learned potential also ranked the lowest, with short anneals. DFT relaxed up to 4 of each count, and a lower one may exist.", "reaction": "5 CH4(g) → (Cp)* + 7.5 H2(g)", "how_to_read": "A further copy's energy is the mean for those added since the row before. Structures have z from the clean slab's highest atom, and leave out H. Distances between copies leave out H.", "clean_face_in_rev-vdW-DF2": {"sides_Å": [[11.2, 0.0], [-5.6, 10.31]], "repeats_of_its_smallest_cell": 4, "work_function_eV": 5.01, "highest_atoms_Å": "Si 0.46 4.22 -1.63; Si 6.07 4.22 -1.63; Si 0.46 9.38 -1.63; Si 6.07 9.37 -1.63; Si 2.33 1.64 -1.63; Si 7.93 1.64 -1.63; Si 2.33 6.80 -1.62; Si -3.27 6.80 -1.63; Ni 4.52 2.54 -1.64; Ni -1.08 2.54 -1.64; Ni 4.52 7.70 -1.64; Ni -1.08 7.70 -1.64; Ni 3.88 5.13 -1.64; Ni -1.72 5.12 -1.64; Ni 3.88 10.28 -1.64; Ni -1.72 10.28 -1.65; Si 5.20 0.91 -0.01; Si -0.39 0.91 -0.01; Si 5.21 6.07 -0.01; Si -0.39 6.07 -0.01; Si 3.19 3.49 0.00; Si 8.79 3.49 0.00; Si 3.19 8.65 0.00; Si -2.41 8.65 0.00; Ni 1.06 2.65 -0.09; Ni 6.66 2.65 -0.09; Ni 1.06 7.81 -0.09; Ni 6.66 7.81 -0.09; Ni 1.74 0.07 -0.09; Ni 7.34 0.07 -0.09; Ni 1.74 5.23 -0.09; Ni 7.34 5.23 -0.09"}, "layers": [{"copies": 1, "per_nm²": 0.9, "each_further_copy_eV": {"rev-vdW-DF2": 4.19, "r²SCAN+rVV10": 4.59, "optB88-vdW": 4.25, "RPBE": 5.84, "range": "1.65 eV, 35% of their mean size (0.40 eV without RPBE)", "signs": "agree"}, "in_rev-vdW-DF2": {"copies_by_their_bonds": {"C to 1 Ni (×2); C to 1 Si (×3)": 1}, "bonds_to_the_slab_Å": {"C–Ni": "2.12 to 2.22", "C–Si": "1.91 to 2.02"}, "mean_bader_charge_e": -1.74, "work_function_eV": 4.35, "largest_move_of_a_slab_atom_Å": 0.47, "structure_Å": "C 0.58 7.62 2.11; C 0.73 9.00 1.99; C -0.58 9.70 1.72; C -1.61 8.51 1.62; C -0.83 7.17 1.80"}}, {"copies": 2, "per_nm²": 1.7, "each_further_copy_eV": {"rev-vdW-DF2": 4.54, "r²SCAN+rVV10": 5.09, "optB88-vdW": 4.56, "RPBE": 6.28, "range": "1.74 eV, 34% of their mean size (0.55 eV without RPBE)", "signs": "agree"}, "mean_of_all_copies_eV": {"rev-vdW-DF2": 4.36, "r²SCAN+rVV10": 4.84, "optB88-vdW": 4.41, "RPBE": 6.06}, "in_rev-vdW-DF2": {"copies_by_their_bonds": {"C to 1 Ni (×3); C to 1 Si (×2)": 1, "C to 1 Ni (×2); C to 1 Si (×3)": 1}, "bonds_to_the_slab_Å": {"C–Ni": "2.06 to 2.20", "C–Si": "1.91 to 2.04"}, "to_the_nearest_other_copy_Å": "3.48", "mean_bader_charge_e": -1.57, "work_function_eV": 3.83, "largest_move_of_a_slab_atom_Å": 0.42, "structure_Å": "C -0.68 10.33 1.65; C 0.81 10.05 1.83; C 0.97 8.63 2.07; C -0.25 7.94 1.87; C -1.38 8.93 1.65; C 0.55 2.38 2.10; C 0.72 3.76 2.00; C -0.57 4.49 1.74; C -1.62 3.33 1.61; C -0.87 1.97 1.77"}}, {"copies": 3, "per_nm²": 2.6, "each_further_copy_eV": {"rev-vdW-DF2": 4.77, "r²SCAN+rVV10": 5.26, "optB88-vdW": 4.78, "RPBE": 6.73, "range": "1.96 eV, 36% of their mean size (0.49 eV without RPBE)", "signs": "agree"}, "mean_of_all_copies_eV": {"rev-vdW-DF2": 4.5, "r²SCAN+rVV10": 4.98, "optB88-vdW": 4.53, "RPBE": 6.28}, "in_rev-vdW-DF2": {"copies_by_their_bonds": {"C to 1 Ni; C to 1 Si (×2)": 1, "C to 1 Ni (×3); C to 1 Si (×2)": 1, "C to 1 Ni (×2); C to 1 Si (×3)": 1}, "bonds_to_the_slab_Å": {"C–Ni": "2.07 to 2.20", "C–Si": "1.90 to 2.04"}, "to_the_nearest_other_copy_Å": "3.36 to 3.49", "mean_bader_charge_e": -1.49, "work_function_eV": 3.64, "largest_move_of_a_slab_atom_Å": 0.37, "structure_Å": "C 0.04 1.18 2.47; C -1.22 1.38 1.74; C -1.39 2.91 1.65; C 0.06 3.37 1.70; C 0.81 2.33 2.36; C 4.91 5.22 1.64; C 6.40 4.91 1.82; C 6.53 3.49 2.07; C 5.29 2.83 1.87; C 4.19 3.84 1.63; C 0.54 7.56 2.08; C 0.70 8.94 1.96; C -0.60 9.67 1.71; C -1.64 8.50 1.59; C -0.88 7.14 1.77"}}, {"copies": 4, "per_nm²": 3.5, "each_further_copy_eV": {"rev-vdW-DF2": 5.43, "r²SCAN+rVV10": 5.94, "optB88-vdW": 5.47, "RPBE": 7.82, "range": "2.39 eV, 39% of their mean size (0.51 eV without RPBE)", "signs": "agree"}, "mean_of_all_copies_eV": {"rev-vdW-DF2": 4.73, "r²SCAN+rVV10": 5.22, "optB88-vdW": 4.77, "RPBE": 6.67}, "in_rev-vdW-DF2": {"copies_by_their_bonds": {"C to 1 Ni (×2); C to 1 Si (×3)": 2, "C to 1 Ni (×3); C to 1 Si": 2}, "bonds_to_the_slab_Å": {"C–Ni": "2.08 to 2.28", "C–Si": "1.90 to 2.02"}, "to_the_nearest_other_copy_Å": "3.34 to 3.38", "mean_bader_charge_e": -1.31, "work_function_eV": 3.54, "largest_move_of_a_slab_atom_Å": 0.29, "structure_Å": "C 2.21 0.05 1.93; C 2.11 1.44 1.75; C 3.45 2.11 1.63; C 4.43 0.90 1.55; C 3.64 -0.42 1.80; C 7.81 0.05 1.93; C 7.72 1.44 1.75; C 9.05 2.11 1.63; C 10.03 0.90 1.55; C 9.24 -0.42 1.80; C 1.93 5.51 2.20; C 1.80 6.95 2.30; C 0.46 7.31 2.13; C -0.35 6.08 1.90; C 0.65 4.97 1.96; C 7.53 5.50 2.20; C 7.40 6.95 2.30; C 6.07 7.31 2.13; C 5.25 6.08 1.90; C 6.25 4.97 1.96"}}, {"copies": 5, "per_nm²": 4.3, "each_further_copy_eV": {"rev-vdW-DF2": 7.72, "r²SCAN+rVV10": 8.5, "optB88-vdW": 7.48, "RPBE": 9.25, "range": "1.77 eV, 21% of their mean size (1.02 eV without RPBE)", "signs": "agree"}, "mean_of_all_copies_eV": {"rev-vdW-DF2": 5.33, "r²SCAN+rVV10": 5.88, "optB88-vdW": 5.31, "RPBE": 7.18}, "in_rev-vdW-DF2": {"copies_by_their_bonds": {"C to 1 Si": 2, "C to 1 Ni (×3); C to 1 Si (×2)": 1, "C to 1 Ni; C to 1 Si; C to 2 Ni and 1 Si": 1, "C to 1 Ni; C to 1 Si (×2)": 1}, "bonds_to_the_slab_Å": {"C–Ni": "2.05 to 2.32", "C–Si": "1.91 to 2.33"}, "to_the_nearest_other_copy_Å": "3.02 to 3.18", "mean_bader_charge_e": -0.96, "work_function_eV": 3.81, "largest_move_of_a_slab_atom_Å": 0.29, "structure_Å": "C 4.99 10.43 1.61; C 4.44 8.98 1.66; C 5.67 8.12 1.81; C 6.82 8.93 1.94; C 6.50 10.33 1.77; C -0.57 11.15 1.79; C -0.52 9.85 2.46; C 0.79 9.47 2.63; C 1.67 10.49 2.12; C 0.87 11.57 1.69; C 11.19 2.64 3.41; C 11.02 3.21 2.17; C 9.57 3.40 1.92; C 8.93 2.82 3.13; C 9.89 2.40 4.00; C 4.30 5.43 1.58; C 2.83 5.79 1.85; C 2.44 4.80 2.85; C 3.26 3.71 2.78; C 4.21 3.91 1.66; C -1.24 6.08 4.22; C -0.42 6.41 3.18; C -1.22 6.61 1.95; C -2.60 6.29 2.39; C -2.60 6.01 3.73"}}], "denser_layers": "The search stopped once further copies bound over 3.5 eV more weakly than a lone one on PET-MAD. Beyond 4 in the cell further copies bind over 3.5 eV more weakly than a lone one in rev-vdW-DF2, so those rows are forced packings. A real layer may saturate well before that.", "whether_the_methods_agree_on_further_copies": {"margin_eV": 0.05, "on_each_member's_sign": {"agree": 5, "disagree": 0}, "on_each_pair's_order": {"agree": 10, "disagree": 0}}, "run_times": ["a search for a fragment's layers with the learned potential PET-MAD (130 atoms): 1,634 s on 16 vCPUs (AMD EPYC).", "anneals by molecular dynamics, and relaxations with a learned potential, and not DFT, 5 runs (90 to 130 atoms): 47 to 110 s each on one shared H100.", "relaxations with a learned potential, and not DFT, 5 runs (90 to 130 atoms): 1 to 2 s each on one shared H100.", "rev-vdW-DF2 relaxation of a slab in our DFT code, 18 runs (80 to 130 atoms): 40 to 933 s each on 16 vCPUs (AMD EPYC, Intel Xeon).", "rev-vdW-DF2 single point on a slab in our DFT code, with a search for lower electronic states, 7 runs (80 to 130 atoms): 38 to 610 s each on 16 vCPUs (AMD EPYC, Intel Xeon).", "r²SCAN+rVV10 single point on a slab in our DFT code, with a search for lower electronic states, 6 runs (80 to 130 atoms): 170 to 477 s each on 16 vCPUs (AMD EPYC, Intel Xeon).", "optB88-vdW single point on a slab in our DFT code, with a search for lower electronic states, 6 runs (80 to 130 atoms): 35 to 185 s each on 16 vCPUs (AMD EPYC, Intel Xeon).", "RPBE single point on a slab in our DFT code, with a search for lower electronic states, 6 runs (80 to 130 atoms): 28 to 142 s each on 16 vCPUs (AMD EPYC, Intel Xeon)."]}